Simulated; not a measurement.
{"property": "hyperfine couplings of a paramagnetic defect, as ESR and ENDOR would see them", "host": "α-quartz SiO₂", "formula": "SiO2", "defect": "Mg on a site of Si next to N on a site of O", "symbol": "Mg_Si–N_O", "charge": 2, "spin_S": "1/2", "method": "Every coupling is calculated by DFT, and not measured, in the plane-wave PAW program VASP 6.6.1 (a patched build), with the tensors as in Szász, Hornos, Marsman and Gali (Phys. Rev. B 88, 075202). Each is under its method's name: the screened hybrid HSE06; DD-PBE0, an unscreened hybrid with a share of 1/ε∞ = 0.417 of exact exchange (with ε∞ from r²SCAN in our DFT code); the meta-GGA r²SCAN; or the GGA PBEsol. With less exact exchange a trapped carrier tends to spread further. The cell has 144 sites, on r²SCAN's lattice from our DFT code, with the Γ point alone, a cutoff of 405 eV and the PAW files Mg_pv, N, O and Si_GW. The starting structure and the spin came from an earlier search over sites, shapes and spins, in r²SCAN and HSE06 in our DFT code. HSE06 relaxed it at that spin, aiming at forces under 0.05 eV/Å. Each method was then made self-consistent at that one structure and spin, from HSE06's orbitals. The contact term includes VASP's perturbative term for the core's polarisation at N and O, which VASP finds with a GGA's potential in every method. It leaves out the frozen core's polarisation at Mg and Si. The calculation is scalar-relativistic, with no spin–orbit coupling, and so has no g shift and no orbital term. It has no vibrations either. Nuclear spins, moments and abundances are from EasySpin's table, after Stone (IAEA INDC(NDS)-0658 and 0650).", "lab_check": "For nuclei other than transition-metal guests' own, the method passed its check against 73 measured couplings of 45 centres: HSE06's median error in a coupling's size was 7%, with 65 within 30%. DD-PBE0's was 7%, r²SCAN's 10% and PBEsol's 19%. HSE06's median error in 16 measured quadrupole couplings' sizes was 8%, and 58 of 71 centres had the point group of their source's model. Signs weren't checked, and many of the measured values were read from abstracts or from others' tables. Another 8 measured centres have no finished calculation.", "known_error": "In tests in HSE06 on a few centres, the largest coupling of the atom with the most spin changed by up to 7% in a cell twice as large (5 centres, in SiC, AlN, Si₃N₄ and HfO₂), by up to 3% with a higher cutoff and finer grids (9 centres), and by under 1% when relaxed further (10). In the first two of those tests, weaker couplings changed by up to 11% and 6%. All of those were at the Γ point. For five more centres in smaller cells of InGaZnO₄, In₂O₃ and ZnO, three of them at a mean-value point, the higher cutoff and finer grids changed none by over 4%. In narrower gaps the spin reaches further, and the errors are larger: for Se⁺ in Si, in PBEsol, 512 sites on a mesh changed the nearest Si's coupling by about 20%, and a weaker one by over a factor of two. Each PAW file was tested on a few small radicals or free ions, against all-electron X2C in PySCF in the same functional, with the coupling's operator by our own code. Each isotope below has VASP's error in a for the worst test with s-like spin, and for the worst with pure p or d spin, whose a comes from polarisation alone, where there was such a test. Those errors are percentages of the all-electron HSE06 value, and a positive one lies on the side away from zero. With p or d spin, much of r²SCAN's and PBEsol's difference from HSE06 in a is this error in the core's treatment, so b and the atoms' spins compare the functionals more fairly. The field gradients weren't tested in that way. Quadrupole couplings of B, Zn, Ga, Ge and In may be somewhat off. Searching 61 defects again, with three times the random moves, found a lower state at 7 of their 183 stable charges (4%).", "definitions": "Couplings are for H = S·A·I, with the state's whole spin S, and include the sign of the isotope's magnetic moment. The isotropic part a is the contact term. The axial part b is half of the dipolar principal value of largest size, so an axial tensor has a + 2b along its axis and a − b across it. At g = 2, 28.0 MHz splits a line by 1 mT. Vzz is the electric field gradient's principal value of largest size, and η is |Vxx − Vyy|/|Vzz|. In the methods other than HSE06, b and Vzz are from the principal values whose axes lie nearest to HSE06's. An atom's spin is the net spin, in electrons, of all the space that is nearer to it than to any other atom, so a vacancy's is shared among its neighbours. The parts by angular momentum are those within its PAW sphere, which misses much of a diffuse orbital and can take in some of a neighbour's. Places are in Å from the defect's middle. They and the axes are in the Cartesian frame of the primitive cell below. A small v is a vacancy.", "structure_in_HSE06": {"in_words": "One Mg lies between the sites, with 4 O at 1.82 to 2.14 Å. One N lies between the sites, with 2 O at 1.31 to 1.47 Å. A 2-fold site of O is empty, 3.32 Å from the Mg and 1.58 Å from the N. A 4-fold site of Si is empty, 2.08 Å from the Mg and 1.06 Å from the N. The two empty sites are 1.62 Å apart. Those two atoms are 2.88 Å apart.", "atoms_as_element_x_y_z_spin": ["Mg 1.02 1.67 0.46 0.00", "N -1.01 -0.32 -0.02 0.77", "O -1.12 -0.49 1.27 0.13", "O -0.77 1.12 -0.24 0.05", "O 1.70 0.03 0.90 0.01", "O 1.29 3.51 1.40 0.00", "Si 1.31 -2.70 -1.62 0.00", "O 2.44 2.84 -0.63 0.00"]}, "spin_on_all_atoms_by_element": {"HSE06": {"Mg": 0.0, "N": 0.77, "O": 0.2, "Si": 0.03}, "DD-PBE0": {"Mg": 0.0, "N": 0.8, "O": 0.17, "Si": 0.03}, "r²SCAN": {"Mg": 0.01, "N": 0.76, "O": 0.2, "Si": 0.03}, "PBEsol": {"Mg": 0.01, "N": 0.72, "O": 0.24, "Si": 0.04}}, "isotopes": {"¹⁴N": {"I": "1", "γ/2π_MHz/T": 3.078, "Q_barn": 0.02044, "natural_abundance_percent": 99.632, "tests_on_radicals": {"with s-like spin": {"all_electron_a_in_HSE06_MHz": 127, "VASP's_error_percent": {"HSE06": 2, "r²SCAN": 13, "PBEsol": 5}}, "with pure p spin": {"all_electron_a_in_HSE06_MHz": 26.2, "VASP's_error_percent": {"HSE06": 6, "r²SCAN": 67, "PBEsol": 22}}, "VASP's_error_in_b_in_HSE06_percent": 3}}, "²⁵Mg": {"I": "5/2", "γ/2π_MHz/T": -2.608, "Q_barn": 0.199, "natural_abundance_percent": 10.0, "tests_on_radicals": {"with s-like spin": {"all_electron_a_in_HSE06_MHz": -177, "VASP's_error_percent": {"HSE06": 0, "r²SCAN": -6, "PBEsol": 0}}, "VASP's_error_in_b_in_HSE06_percent": 1}}, "¹⁷O": {"I": "5/2", "γ/2π_MHz/T": -5.774, "Q_barn": -0.0256, "natural_abundance_percent": 0.038, "tests_on_radicals": {"with s-like spin": {"all_electron_a_in_HSE06_MHz": -275, "VASP's_error_percent": {"HSE06": 3, "r²SCAN": 15, "PBEsol": 6}}, "with pure p spin": {"all_electron_a_in_HSE06_MHz": -58.8, "VASP's_error_percent": {"HSE06": 5, "r²SCAN": 69, "PBEsol": 19}}, "VASP's_error_in_b_in_HSE06_percent": 2}}, "²⁹Si": {"I": "1/2", "γ/2π_MHz/T": -8.465, "natural_abundance_percent": 4.6832, "tests_on_radicals": {"with s-like spin": {"all_electron_a_in_HSE06_MHz": -416, "VASP's_error_percent": {"HSE06": 1, "r²SCAN": -5, "PBEsol": 2}}, "with pure p spin": {"all_electron_a_in_HSE06_MHz": -145, "VASP's_error_percent": {"HSE06": 3, "r²SCAN": -15, "PBEsol": 8}}, "VASP's_error_in_b_in_HSE06_percent": -1}}}, "about_the_shells": "No symmetry was imposed on the runs. The approximate point group has those of the crystal's operations that keep the nearby atoms within 0.07 Å (0.2 Å in a flexible network, if its bonds match), and the main spins and their couplings within 15%, in HSE06 or on a mesh if one was run. Spins and tensors are averaged over it, since the supercell and its k-point often have less symmetry than the defect. Where they split like nuclei by more than that, the group found is too low. A shell is the nuclei of one element that lie about as far from the defect's middle and whose principal values match within about 5% of the largest, by symmetry or by chance. Its values are their mean, and its place, neighbours and axis are those of one of them. Only the defect's own atoms, those with the most spin and the most strongly coupled are given, and none that lies nearly as close to the defect's image in the next cell. The values are for one frozen structure, whose spin can be gathered on fewer atoms than ESR finds. A real centre that hops or tunnels between like distortions shows their average, and one on another of the host's sites may differ.", "approximate_point_group": "C1", "shells": [{"nucleus": "¹⁴N", "count": 1, "role": "the defect's own and the one with the most spin in HSE06", "place_Å": "-1.01 -0.32 -0.02", "neighbours": "2 O at 1.31 to 1.47 Å", "spin_on_each_atom": {"HSE06": 0.77, "DD-PBE0": 0.796, "r²SCAN": 0.76, "PBEsol": 0.722}, "spin_in_its_sphere_in_HSE06": {"s": 0.024, "p": 0.557}, "isotropic_a_MHz": {"HSE06": 40.6, "DD-PBE0": 51.2, "r²SCAN": 63.2, "PBEsol": 22.5}, "core's_part_of_a_in_HSE06_MHz": -46.0, "axial_b_MHz": {"HSE06": 47.0, "DD-PBE0": 48.5, "r²SCAN": 47.9, "PBEsol": 42.8}, "principal_values_in_HSE06_MHz": [135, -7.98, -4.82], "axis_of_b_in_HSE06": "0.98 -0.14 0.12", "quadrupole_coupling_eQVzz/h_MHz": {"HSE06": 5.65, "DD-PBE0": 5.83, "r²SCAN": 5.52, "PBEsol": 5.33}, "η_in_HSE06": 0.43}, {"nucleus": "²⁵Mg", "count": 1, "role": "the defect's own", "place_Å": "1.02 1.67 0.46", "from_the_nearest_atom_with_the_most_spin_Å": 2.88, "neighbours": "4 O at 1.82 to 2.14 Å", "spin_on_each_atom": {"HSE06": 0.004, "DD-PBE0": 0.004, "r²SCAN": 0.005, "PBEsol": 0.006}, "spin_in_its_sphere_in_HSE06": {"s": 0.001, "p": 0.001}, "isotropic_a_MHz": {"HSE06": -2.73, "DD-PBE0": -2.37, "r²SCAN": -2.88, "PBEsol": -3.5}, "axial_b_MHz": {"HSE06": -0.31, "DD-PBE0": -0.29, "r²SCAN": -0.33, "PBEsol": -0.34}, "principal_values_in_HSE06_MHz": [-3.34, -2.51, -2.34], "axis_of_b_in_HSE06": "0.84 0.40 0.38", "quadrupole_coupling_eQVzz/h_MHz": {"HSE06": 17.1, "DD-PBE0": 17.1, "r²SCAN": 17.2, "PBEsol": 16.1}, "η_in_HSE06": 0.99}, {"nucleus": "¹⁷O", "count": 1, "place_Å": "-1.12 -0.49 1.27", "from_the_nearest_atom_with_the_most_spin_Å": 1.31, "neighbours": "1 N at 1.31 Å and 1 Si at 1.69 Å", "spin_on_each_atom": {"HSE06": 0.129, "DD-PBE0": 0.117, "r²SCAN": 0.128, "PBEsol": 0.145}, "spin_in_its_sphere_in_HSE06": {"s": 0.006, "p": 0.09}, "isotropic_a_MHz": {"HSE06": -49.0, "DD-PBE0": -48.3, "r²SCAN": -59.9, "PBEsol": -48.0}, "core's_part_of_a_in_HSE06_MHz": 16.2, "axial_b_MHz": {"HSE06": -24.0, "DD-PBE0": -23.1, "r²SCAN": -23.7, "PBEsol": -25.0}, "principal_values_in_HSE06_MHz": [-96.9, -26.4, -23.8], "axis_of_b_in_HSE06": "0.96 -0.12 0.27", "quadrupole_coupling_eQVzz/h_MHz": {"HSE06": -11.8, "DD-PBE0": -12.2, "r²SCAN": -11.7, "PBEsol": -10.9}, "η_in_HSE06": 0.54}, {"nucleus": "²⁹Si", "count": 1, "place_Å": "-2.58 -0.34 2.11", "from_the_nearest_atom_with_the_most_spin_Å": 2.65, "neighbours": "4 O at 1.60 to 1.69 Å", "spin_on_each_atom": {"HSE06": 0.023, "DD-PBE0": 0.021, "r²SCAN": 0.024, "PBEsol": 0.026}, "spin_in_its_sphere_in_HSE06": {"s": 0.009, "p": 0.015, "d": 0.004}, "isotropic_a_MHz": {"HSE06": -80.1, "DD-PBE0": -73.6, "r²SCAN": -85.4, "PBEsol": -93.4}, "axial_b_MHz": {"HSE06": -6.16, "DD-PBE0": -5.84, "r²SCAN": -6.2, "PBEsol": -6.69}, "principal_values_in_HSE06_MHz": [-92.5, -74.0, -73.9], "axis_of_b_in_HSE06": "0.78 -0.09 -0.62"}, {"nucleus": "¹⁷O", "count": 1, "place_Å": "-0.77 1.12 -0.24", "from_the_nearest_atom_with_the_most_spin_Å": 1.47, "neighbours": "1 N at 1.47 Å, 1 Si at 1.70 Å and 1 Mg at 2.00 Å", "spin_on_each_atom": {"HSE06": 0.05, "DD-PBE0": 0.043, "r²SCAN": 0.057, "PBEsol": 0.061}, "spin_in_its_sphere_in_HSE06": {"s": 0.001, "p": 0.033}, "isotropic_a_MHz": {"HSE06": -6.04, "DD-PBE0": -7.36, "r²SCAN": -14.7, "PBEsol": -0.81}, "core's_part_of_a_in_HSE06_MHz": 6.65, "axial_b_MHz": {"HSE06": -11.3, "DD-PBE0": -10.8, "r²SCAN": -11.3, "PBEsol": -12.4}, "principal_values_in_HSE06_MHz": [-28.5, 6.09, 4.35], "axis_of_b_in_HSE06": "0.99 -0.13 -0.11", "quadrupole_coupling_eQVzz/h_MHz": {"HSE06": -10.5, "DD-PBE0": -10.8, "r²SCAN": -10.3, "PBEsol": -9.76}, "η_in_HSE06": 0.63}, {"nucleus": "²⁹Si", "count": 1, "place_Å": "-1.65 1.88 -1.48", "from_the_nearest_atom_with_the_most_spin_Å": 2.71, "neighbours": "4 O at 1.59 to 1.70 Å", "spin_on_each_atom": {"HSE06": 0.005, "DD-PBE0": 0.004, "r²SCAN": 0.005, "PBEsol": 0.006}, "spin_in_its_sphere_in_HSE06": {"s": 0.002, "p": 0.003, "d": 0.001}, "isotropic_a_MHz": {"HSE06": -15.1, "DD-PBE0": -14.0, "r²SCAN": -15.9, "PBEsol": -17.4}, "axial_b_MHz": {"HSE06": -1.72, "DD-PBE0": -1.64, "r²SCAN": -1.76, "PBEsol": -1.89}, "principal_values_in_HSE06_MHz": [-18.6, -13.6, -13.2], "axis_of_b_in_HSE06": "0.24 -0.57 0.79"}, {"nucleus": "¹⁷O", "count": 1, "place_Å": "-3.00 -1.74 2.75", "from_the_nearest_atom_with_the_most_spin_Å": 3.7, "neighbours": "2 Si at 1.60 to 1.63 Å", "spin_on_each_atom": {"HSE06": 0.001, "DD-PBE0": 0.001, "r²SCAN": 0.001, "PBEsol": 0.002}, "spin_in_its_sphere_in_HSE06": {"p": 0.001}, "isotropic_a_MHz": {"HSE06": -2.13, "DD-PBE0": -1.82, "r²SCAN": -2.19, "PBEsol": -2.77}, "core's_part_of_a_in_HSE06_MHz": 0.1, "axial_b_MHz": {"HSE06": -0.45, "DD-PBE0": -0.42, "r²SCAN": -0.44, "PBEsol": -0.5}, "principal_values_in_HSE06_MHz": [-3.03, -1.71, -1.65], "axis_of_b_in_HSE06": "-0.59 -0.43 0.68", "quadrupole_coupling_eQVzz/h_MHz": {"HSE06": -5.55, "DD-PBE0": -5.63, "r²SCAN": -5.31, "PBEsol": -5.28}, "η_in_HSE06": 0.26}], "agreement_between_methods": {"about": "Each is against HSE06. The overlap is 1 − Σ|s − s′|/Σ(|s| + |s′|) over all atoms, and is 1 where their spins are the same. The counts and the mean are over the shells above that have a principal value of 5 MHz or more in HSE06, and the mean is of the changes' sizes, in the principal value whose axis lies nearest to that of HSE06's largest.", "DD-PBE0": {"overlap_of_the_atoms'_spins": 0.97, "shells_with_the_same_sign_of_a": "5 of 5", "same_strongest_shell": true, "mean_change_in_the_largest_principal_value_percent": 6}, "r²SCAN": {"overlap_of_the_atoms'_spins": 0.99, "shells_with_the_same_sign_of_a": "5 of 5", "same_strongest_shell": true, "mean_change_in_the_largest_principal_value_percent": 14}, "PBEsol": {"overlap_of_the_atoms'_spins": 0.95, "shells_with_the_same_sign_of_a": "5 of 5", "same_strongest_shell": true, "mean_change_in_the_largest_principal_value_percent": 12}}, "host_crystal": {"space_group": "P3_221", "primitive_cell_Å": ["4.9192 0.0000 0.0000", "-2.4596 4.2602 0.0000", "0.0000 0.0000 5.4160"], "supercell_matrix": [[-2, 1, 0], [-2, -3, 0], [2, 1, 2]], "nearest_image_Å": 13}, "run_times": ["a rough start in PBEsol or PBEsol+U, an HSE06 relaxation, and the couplings in HSE06 and then in the three other methods, in VASP (144 atoms): 7,331 s on 16 vCPUs (AMD EPYC)."]}